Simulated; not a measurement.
{"formula": "CsRbCoBr4", "space_group": "P2_1/m", "property": "effective masses", "method": {"name": "r²SCAN+U+rVV10 without spin–orbit coupling or phonons, as the bare bands' conductivity masses, averaged over each edge's carriers at 300 K", "program": "The DFT code and BoltzTraP2 26.3.1"}, "notes": ["A carrier's mass is the harmonic mean over directions.", "The distance to the next band is the least at one k-point, among the states within 0.1 eV of the edge.", "The masses are averaged over magnetic domains.", "The moments are held in their order, which a real crystal may have lost at 300 K. Another order, even of nearly the same energy, can halve or double a heavy mass.", "Values are capped at 50 mₑ. A heavier mass is only rough, and the interpolation's noise can make it far too light.", "These masses can depend strongly on the U, and with the same U two codes differed by a quarter in one of our tests. Real carriers in such a crystal may hop as small polarons, which are left out.", "The remaining notes are on the crystal's structure and ground state.", "In our tests on five chlorides and bromides, the gap in r²SCAN with a U was up to 1.5 eV too narrow.", "r²SCAN+U+rVV10 can choose the wrong magnetic order, or give one to a crystal that really has none."], "caution": "Some of these results are doubtful; see the notes after them.", "structure": {"cell": {"a": 6.875, "b": 7.491, "c": 10.297, "beta": 111.71}, "sites": [["Cs", "2e", 0.164, 0.25, 0.4021], ["Rb", "2e", 0.3031, 0.25, 0.9703], ["Co", "2e", 0.6718, 0.25, 0.781], ["Br", "2e", 0.8493, 0.25, 0.0342], ["Br", "2e", 0.9022, 0.25, 0.6541], ["Br", "4f", 0.4501, -0.0088, 0.7224]], "relaxed_in": "r²SCAN+U+rVV10 (U = 2.3 eV on Co)", "starting_structure": "a calculated one from the Alexandria database"}, "values": {"electron_mass_mₑ": "over 50", "electron_masses_by_direction_mₑ": {"at 9° from c": 31, "along b": "over 50", "at 9° from the normal to the bc plane": "over 50"}, "electron_density_of_states_mass_mₑ": 14, "effective_density_of_conduction_states_at_300_K_per_cm3": 1.4e+21, "distance_to_the_next_conduction_band_of_its_spin_eV": 0.01, "hole_mass_mₑ": 4.6, "hole_masses_by_direction_mₑ": {"along b": 2.3, "at 3° from a": 6.3, "at 3° from the normal to the ab plane": 20}, "hole_density_of_states_mass_mₑ": 6.8, "effective_density_of_valence_states_at_300_K_per_cm3": 4.4e+20, "distance_to_the_next_valence_band_of_its_spin_eV": 0.0}, "ground_state": {"method": "r²SCAN+U+rVV10", "program": "dft", "energy_above_hull_meV_per_atom": 0, "magnetic_order": "antiferromagnetic"}, "notes_on_the_results": {"notes": ["Electrons: 31.2 mₑ at 9° from c, 79 along b and 200 at 9° from the normal to the bc plane, with a harmonic mean of 60. Their density-of-states mass, with all bands and valleys, is 14.4 mₑ. At the edge's own wavevector, the next band of its spin lies 0.06 eV higher. Among the states within 0.1 eV of the edge, that vertical distance falls to about 0.01 eV.", "The magnetic cell is twice as large as the crystal's primitive cell. That folds the bands, so the next band can be the same one, brought from another wavevector."], "on_the_method": {"known_error": "We have no test on magnets or on bands as narrow as its electrons' and holes', whose masses depend strongly on the functional and the U, and whose real carriers often hop as small polarons."}}, "run_times": {"this_property": ["r²SCAN+U+rVV10 single point with band energies, 8 runs (28 atoms, 40 k-points, spin-polarised): from 2.2 min (bands at 77 k-points) to 5.4 min (bands at 160 k-points) on 16 vCPUs, summing to 29 min.", "BoltzTraP2, band interpolation and Boltzmann transport (28 atoms, 34 bands, 587 irreducible k-points): 26 s on 4 vCPUs (AMD EPYC).", "Together these used 7.7 vCPU-hours."]}}